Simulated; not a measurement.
{"formula": "Pd2Pt5B2", "space_group": "P-1", "property": "plasma frequency and Fermi velocity", "method": {"name": "r²SCAN", "program": "The DFT code and BoltzTraP2 26.3.1", "known_error": "In our tests on 28 metals, its plasma frequencies missed the measured ones by 13% in the median and were mostly too high, most of all in the magnets Fe and FeSn, at 1.7 and 2.6 times the measured."}, "notes": ["BoltzTraP2 interpolated the bands from 13922 irreducible k-points. The sums over the Fermi surface are at 300 K, without spin–orbit coupling. The plasma frequency is Drude's, unscreened. All electrons are taken to have one mean free path λ, which isn't calculated. Correlations that make electrons heavier are left out."], "structure": {"cell": {"a": 4.207, "b": 5.552, "c": 5.576, "alpha": 82, "beta": 83.55, "gamma": 82.94}, "sites": [["Pd", "2i", 0.1699, 0.6965, 0.4141], ["Pt", "1a", 0, 0, 0], ["Pt", "2i", 0.2737, 0.4438, 0.8714], ["Pt", "2i", 0.4061, 0.163, 0.2957], ["B", "2i", 0.3036, 0.1637, 0.6757]], "relaxed_in": "r²SCAN", "starting_structure": "a calculated one from the Alexandria database"}, "values": {"plasma_frequency_eV": 5.34, "rms_fermi_velocity_1e5_m_per_s": 5.31, "resistivity_times_mean_free_path_1e-16_ohm_m2": 10.2, "lowest_plasma_frequency_eV": 4.92, "highest_plasma_frequency_eV": 5.8, "resistivity_times_mean_free_path_along_best_axis_1e-16_ohm_m2": 9.15, "resistivity_times_mean_free_path_along_worst_axis_1e-16_ohm_m2": 11.6}, "ground_state": {"method": "r²SCAN", "program": "dft", "energy_above_hull_meV_per_atom": 25, "magnetic_order": "none"}, "notes_on_the_results": {"notes": ["The plasma frequency is 5.80 eV at 21° from [01−1], 5.27 at 13° from a and 4.92 at 21° from [011], with a root mean square of 5.34. On their own k-mesh, these sums have 0.55 states per eV and atom at the Fermi level.", "The resistivity times λ is 9.15 × 10⁻¹⁶ Ω m² at 19° from [01−1], 10.1 at 14° from a and 11.6 at 18° from [1−1−1], with a harmonic mean of 10.2."]}, "run_times": {"this_property": ["r²SCAN single point with band energies, 26 runs (9 atoms, 360 k-points): from 14 s (bands at 320 k-points) to 52 s (bands at 1,105 k-points) on 16 vCPUs (AMD EPYC), summing to 9.7 min.", "BoltzTraP2, band interpolation and Boltzmann transport, 3 runs (9 atoms, 6 bands): from 12 s (295 irreducible k-points) to 55 s (2,256 irreducible k-points) on 4 vCPUs (AMD EPYC), summing to 86 s.", "BoltzTraP2, band interpolation and Boltzmann transport, 2 runs (9 atoms, 6 bands): 85 s (6,626 irreducible k-points) and 26 min (13,922 irreducible k-points) on 32 vCPUs.", "Together these used 17 vCPU-hours."]}}